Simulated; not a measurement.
{"formula": "CsNaSr2Cl6", "space_group": "R3", "property": "orbital make-up of the electronic states", "method": {"name": "r²SCAN+rVV10, with Löwdin's projections of the states", "program": "our DFT code", "known_error": "In our tests on 61 crystals, our DFT code and VASP agreed within 0.05 eV on a centre and 1 point on a share nine times in ten, but another choice of orbitals often changes a share by 10 to 60% of itself, and typically moves a centre by 0.1 eV, or by 0.3 for an early metal's d and 0.7 for a metal's p."}, "notes": ["Our DFT code projects the states on free atoms' orbitals, made orthogonal by Löwdin's method, and our own script averages over energy, so counts and shares are approximate.", "A shell's centre is the mean energy of the middle 80% of its filled states, over all its element's atoms, and its marks are the means around their 10% and 90% points. Its count includes its share of the bonds, so a formally empty shell has one too.", "Energies are from the valence-band top, and states are counted down to −17 eV. A shell may have gaps between its marks, so its centre is a mean and needn't be a level. Weight in a distant band can pull a mark far out, and the centre too.", "The shares of the highest filled and the lowest empty state are means over any states that are degenerate with them. Those within 0.3 eV can differ, since a flatter band nearby can outweigh that state.", "The empty d shell of Sr is projected on for the shares, and not for the counts.", "The empty d shell of Cs isn't projected on, so the other atoms' shares take in part of that weight.", "The d shell of Sr is wide enough to take in part of the neighbours' states, so its weight in the filled states can be too high.", "These states are calculated without spin–orbit coupling, which would split Cs 5p.", "The remaining notes are on the crystal's structure and ground state.", "The gap of a halide in r²SCAN+rVV10 is typically 25 to 35% too narrow, by our tests."], "caution": "Some of these results are doubtful; see the notes after them.", "structure": {"cell": {"a": 7.534, "c": 19.682}, "sites": [["Cs", "3a", 0, 0, 0], ["Na", "3a", 0, 0, 0.4593], ["Sr", "3a", 0, 0, 0.2577], ["Sr", "3a", 0, 0, 0.7717], ["Cl", "9b", 0.0083, 0.3536, 0.52], ["Cl", "9b", 0.0202, 0.5719, 0.0247]], "relaxed_in": "r²SCAN+rVV10", "starting_structure": "a calculated one from the Alexandria database"}, "values": {"filled_shells": {"Cs 5p": {"electrons_per_atom": 6.0, "centre_eV": -5.82, "lower_mark_eV": -5.9, "upper_mark_eV": -5.7}, "Cl 3p": {"electrons_per_atom": 5.8, "centre_eV": -0.81, "lower_mark_eV": -1.5, "upper_mark_eV": -0.2}}, "shares_within_0.3_eV_of_the_valence_band_top_percent": {"Cl 3p": 97, "Sr 4d": 1, "the rest": 2}, "shares_within_0.3_eV_of_the_conduction_band_bottom_percent": {"Cl 3p": 2, "Sr 4d": 1, "the rest": 97}, "shares_of_the_highest_filled_state_percent": {"Cl 3p": 98, "the rest": 1}, "shares_of_the_lowest_empty_state_percent": {"Sr 4d": 1, "the rest": 99}}, "ground_state": {"method": "r²SCAN+rVV10", "program": "our DFT code", "energy_above_hull_meV_per_atom": 79, "magnetic_order": "none"}, "notes_on_the_results": {"notes": ["The highest energy at which Cs 5p holds most of the states is −5.73 eV, and the next band begins 3.75 eV above that.", "The rest of the states lies in shells that aren't named, such as most elements' outer s, or in no orbital, as between the atoms. At the conduction-band bottom it is so large that the named shells are a poor description. Most metals' empty p shells aren't projected on, so their neighbours' counts and shares take in part of that weight."]}, "run_times": {"this_property": ["Our DFT code, r²SCAN+rVV10 single point with density of states, 2 runs (10 atoms, 4×4×4 k-mesh, 9×9×9 k-mesh for the density of states): 36 to 59 s each on 16 vCPUs (Intel Xeon).", "Of these, the runs added for the analysis of the shells (methods run: r²SCAN+rVV10) used 16 vCPU-minutes.", "Of these, the runs added for the analysis of the band edges (methods run: r²SCAN+rVV10) used 9.6 vCPU-minutes.", "A calculation may also rest on runs that weren't added for it."]}}